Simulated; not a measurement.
{"formula": "Cs3Ag2HgCl9", "space_group": "P-3m1", "property": "Bader charges", "method": {"name": "r²SCAN+rVV10, with Bader's analysis of the density", "program": "our DFT code", "known_error": "In our tests on over 100 crystals, our DFT code's and VASP's mean charges of an element differed by 0.01 e in the median, and by about 0.3 e at most, in perchlorates, where our DFT code's match a calculation with all the electrons."}, "notes": ["A Bader charge is not an oxidation state: in a salt it's usually smaller, and in an alloy it also counts how the atoms share the space.", "Our own script averages the atoms' charges, and gives any maximum of the density on a bond between two like atoms of a non-metal or metalloid to those atoms.", "Electrons between the atoms, as in an electride, count as an atom's unless the density has a maximum there.", "The values leave out spin–orbit coupling.", "The remaining notes are on the crystal's structure and ground state.", "By the formula's charges, there are holes on its Ag, its Hg or its anions, which r²SCAN+rVV10 may spread too far. So the real crystal may have moments or a gap, as most other salts with such holes do in our calculations."], "structure": {"cell": {"a": 7.291, "c": 8.934}, "sites": [["Cs", "1a", 0, 0, 0], ["Cs", "2d", "1/3", "2/3", 0.3333], ["Ag", "2d", "1/3", "2/3", 0.8396], ["Hg", "1b", 0, 0, 0.5], ["Cl", "3e", 0.5, 0, 0], ["Cl", "6i", 0.1686, 0.8314, 0.6702]], "relaxed_in": "r²SCAN+rVV10", "starting_structure": "a calculated one from the Alexandria database"}, "values": {"mean_charges_e": {"Cs": 0.88, "Ag": 0.82, "Hg": 0.95, "Cl": -0.58}, "mean_basin_volumes_Å3": {"Cs": 35.6, "Ag": 15.9, "Hg": 18.6, "Cl": 28.2}}, "ground_state": {"method": "r²SCAN+rVV10", "program": "our DFT code", "energy_above_hull_meV_per_atom": 7, "magnetic_order": "none"}, "notes_on_the_results": {"notes": ["The remaining notes are on the crystal's structure and ground state.", "The ground state's Fermi level lies about 0.6 eV below a gap of about 1.1 eV, with 2 holes between them for every 15 atoms."]}, "run_times": {"this_property": ["Our DFT code, r²SCAN+rVV10 single point with Bader charges (15 atoms, 288 k-points): 20 s on 16 vCPUs (Intel Xeon)."]}}